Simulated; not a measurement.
{"step": "MoCp2* → Mo(cyclo[CCHCHCHCH])(Cp)* + H*", "abbreviations": {"Cp": "cyclopentadienyl, C5H5"}, "face": "Mo(110)", "about": "Part of a network of reactions for the thermal atomic layer deposition of Mo on itself. The slab was cut from the crystal at rev-vdW-DF2's lattice (a = 3.149 Å), and is 6.7 Å thick, with its lowest 50% of atoms held. In rev-vdW-DF2's tests of this slab with Cl, CO and an adatom, a finer k-mesh than the energies' moved an energy of adsorption by up to 0.03 eV (1.5%), a wider cell (where the site was the same) by 0.02 eV (0.8%), and more held layers by 0.02 eV (0.9%), where the percentages are of those energies' mean size. ", "method": "Plane-wave PAW DFT in our DFT code. rev-vdW-DF2 made the structures and vibrations, from starts that learned potentials proposed, and r²SCAN+rVV10, optB88-vdW and RPBE are single points on those structures. optB88-vdW is close kin to rev-vdW-DF2, so their agreement shows little, and RPBE has no dispersion, so it binds large fragments too weakly. A star marks what is adsorbed. Each fragment is alone in its cell on a clean face, where a film that grows is crowded and rough. Energies are electronic, with no zero-point energy unless they say so. The slab is Mo100, with its lowest 50 atoms held, in a cell of 1.75 nm² by 25 Å, with a dipole correction. Its k-mesh is 2×2 shifted for structures and 3×3 for energies, which are extrapolated from a Gaussian smearing of 0.2 eV. Each energy had a search for lower electronic states. rev-vdW-DF2's also tested for a magnet, and the other methods have spin only where it found one. Wavenumbers are with the slab held still, so by the reduced mass the stretch of a bond to one of its atoms is too low, by up to about half where that atom is much the lighter. Reactants and products are each at their lowest found, and apart, from runs that aren't among those timed here. Atoms count as bonded within 1.22 times the sum of their covalent radii plus 0.1 Å, and hollows of different stacking aren't told apart.", "search": "The learned potential PET-MAD began 18 scans and 40 guesses with the bonds half made, and refined the lowest, which it also tried at 24 other places. Another learned potential climbed from 32 copies of the lowest tops. DFT tried 2 of the lowest paths, and a lower one may exist. Moves between sites and conformers are taken to be faster than the step. One calculator jumped between all these structures, which is the likely cause of any warning on its trajectory's energy.", "known_errors": ["Against 15 barriers of small molecules on Ru, Rh, Ir and NiAl, derived from measurements (three are those of functionals that match molecular beams, one of them RPBE), the mean absolute error was 0.41 eV (46% of the mean size) in rev-vdW-DF2, 0.50 (55%) in r²SCAN+rVV10, 0.35 (39%) in optB88-vdW and 0.16 (18%) in RPBE. On average rev-vdW-DF2 put the 7 from the gas 0.56 eV (77%) too low, the 5 splittings on the surface 0.29 eV (31%) too low and the 3 recombinations 0.28 eV (22%) too high. In rev-vdW-DF2, 29 differences between them of over 0.2 eV (0.87 on average) were 58% off, and 86% had the right sign. So rev-vdW-DF2 missed our pass mark (0.2 eV and 25%, with differences under 50% off and 85% right in sign). RPBE met it. Trends between faces are barely tested. No measured case had a halogen, a precursor or a large ligand, or was on Mo or a silicide.", "In all 26 whole reactions that were checked against tabulated enthalpies (of metal halides, carbonyls and RuO₄), all four methods put the way from the gaseous precursor to the film too far uphill, by a mean 1.6 to 1.9 eV a molecule (47% to 57% of the mean size). Their spread doesn't show this error, and how it's shared among the steps is unknown.", "A random 162 steps were searched again on PET-MAD alone, about three times as hard and from another seed. In rev-vdW-DF2 its top was over 0.1 eV lower (about 14% of a typical barrier) in 24, and that much higher in 11. Only 10 of the lower ones were converged saddles that lead to the products, and those were at most 0.5 eV lower.", "As a test of the program alone, VASP made r²SCAN+rVV10 single points on the same structures for 1099 steps of smaller fragments without spin. Its barriers differed from our DFT code's by a mean 0.004 eV (0.6% of their mean size), and by at most 0.03."], "outcome": "The top is a saddle that was converged on DFT's forces, with a negative curvature along its mode. DFT relaxations from its two sides gave the structures before and after it. Those could stop at 0.05 eV/Å, so either may be a shelf and no true minimum.", "top_above_the_reactants_eV": {"rev-vdW-DF2": 0.83, "r²SCAN+rVV10": 0.86, "optB88-vdW": 0.88, "RPBE": 0.87, "range": "0.05 eV, 6% of their mean size (0.05 eV without RPBE)"}, "reaction_energy_eV": {"rev-vdW-DF2": -0.6, "r²SCAN+rVV10": -0.66, "optB88-vdW": -0.65, "RPBE": -0.66, "range": "0.06 eV, 9% of their mean size (0.06 eV without RPBE)", "signs": "agree"}, "rates": {"about": "By transition-state theory, at kT/h over the highest in free energy of the top and the two sides, with no tunnelling, diffusion or count of equivalent paths. Where two fragments meet, a constant is per site, and is to be multiplied by both coverages. The adsorbate's atoms vibrate harmonically on a rigid slab, with imaginary modes and those under 50 cm⁻¹ raised to that, which understates the entropy of what is loosely bound.", "°C": [200, 300, 400], "forward": {"rev-vdW-DF2_zero_point_change_to_the_top_eV": -0.15, "rev-vdW-DF2_prefactor_over_the_top_at_300_°C_per_s": "6.0e+12", "log10_rate_constant_per_s": {"rev-vdW-DF2": [5.5, 6.8, 7.7], "r²SCAN+rVV10": [5.1, 6.5, 7.5], "optB88-vdW": [4.9, 6.4, 7.4], "RPBE": [5.0, 6.4, 7.4], "range": [0.6, 0.4, 0.3], "range_without_RPBE": [0.6, 0.4, 0.3]}}, "backward": {"rev-vdW-DF2_zero_point_change_to_the_top_eV": -0.08, "rev-vdW-DF2_prefactor_over_the_top_at_300_°C_per_s": "2.9e+12", "log10_rate_constant_per_s": {"rev-vdW-DF2": [-2.0, 0.6, 2.4], "r²SCAN+rVV10": [-3.0, -0.2, 1.7], "optB88-vdW": [-3.0, -0.3, 1.6], "RPBE": [-3.1, -0.3, 1.6], "range": [1.1, 0.9, 0.8], "range_without_RPBE": [1.0, 0.9, 0.8]}}}, "in_rev-vdW-DF2": {"apart": {"MoCp2*": "Mo to 4 Mo; C to 1 Mo (×4); C to 2 Mo; C to 3 Mo; H to 1 Mo", "Mo(cyclo[CCHCHCHCH])(Cp)*": "Mo to 4 Mo; C to 1 Mo (×4); C to 2 Mo (×2)", "H*": "H to 3 Mo"}, "along_the_path": {"before": {"eV_against_the_top_on_the_structures_mesh": -0.82, "parting_C4–H5_Å": 1.1, "bonded": "Mo to 4 Mo; C to 1 Mo (×3); C to 2 Mo (×2); C to 3 Mo; H to 1 Mo"}, "top": {"eV_against_the_top_on_the_structures_mesh": 0.0, "parting_C4–H5_Å": 1.54, "bonded": "Mo to 4 Mo; C to 1 Mo (×4); C to 3 Mo; H to 1 Mo; C to 2 Mo"}, "after": {"eV_against_the_top_on_the_structures_mesh": -0.9, "parting_C4–H5_Å": 3.03, "bonded": "Mo to 4 Mo; C to 1 Mo (×4); C to 3 Mo; H to 3 Mo; C to 2 Mo"}}, "at_the_top": {"bonds_to_the_slab_Å": {"Mo1–Mo(s)": [2.59, 2.6, 2.69, 3.12], "C2–Mo(s)": [2.21], "C4–Mo(s)": [2.13, 2.33, 2.49], "H5–Mo(s)": [1.85], "C6–Mo(s)": [2.24, 2.55], "C8–Mo(s)": [2.29], "C10–Mo(s)": [2.44], "C14–Mo(s)": [2.57]}, "own_bonds_Å": {"Mo1–C2": 2.38, "C2–C4": 1.52, "C4–C6": 1.49, "C6–C8": 1.44, "C2–C10": 1.51, "C8–C10": 1.43, "Mo1–C12": 2.35, "Mo1–C14": 2.32, "C12–C14": 1.44, "Mo1–C16": 2.35, "C14–C16": 1.44, "Mo1–C18": 2.37, "C16–C18": 1.42, "Mo1–C20": 2.36, "C12–C20": 1.42, "C18–C20": 1.43}, "bader_charge_e": -1.25, "bader_charges_e": {"Mo1": 0.58, "C2": -0.33, "C4": -0.45, "C6": -0.27, "C8": -0.14, "C10": -0.19, "C12": -0.12, "C14": -0.24, "C16": -0.12, "C18": -0.13, "C20": -0.13}, "work_function_eV": {"clean": 4.84, "with_it": 4.08}, "d_band_centre_of_the_bonded_atoms_when_clean_eV": -0.2, "largest_move_of_a_slab_atom_Å": 0.24, "wavenumbers_cm-1": "1127i 59 79 104 127 130 149 160 205 255 278 298 325 333 343 399 428 560 563 574 588 716 732 745 763 767 776 794 807 822 838 848 859 889 916 940 959 993 1008 1015 1024 1032 1044 1081 1086 1169 1209 1276 1312 1315 1342 1385 1393 1527 2600 2678 2827 3042 3108 3125 3133 3141 3147", "structure_Å": "Mo1 0.00 0.00 1.99; C2 -1.70 1.65 2.18; H3 -1.64 0.98 3.09; C4 -3.11 1.74 1.61; H5 -3.71 0.33 1.66; C6 -3.68 3.07 1.98; H7 -4.75 3.20 2.25; C8 -2.61 3.87 2.50; H9 -2.71 4.85 2.97; C10 -1.40 3.12 2.36; H11 -0.44 3.46 2.76; C12 0.64 -1.84 3.29; H13 0.27 -2.85 3.12; C14 1.81 -1.26 2.69; H15 2.63 -1.86 2.19; C16 1.99 0.05 3.25; H17 2.82 0.72 3.03; C18 0.92 0.29 4.15; H19 0.76 1.20 4.71; C20 0.09 -0.88 4.18; H21 -0.81 -1.01 4.77; Mo(s) -1.52 1.06 0.05; Mo(s) -0.69 -1.55 0.03; Mo(s) 1.25 1.13 0.01; Mo(s) 2.02 -1.47 0.13; Mo(s) -4.32 0.97 0.04; Mo(s) -2.43 3.70 0.23; Mo(s) -5.22 3.69 0.04"}}, "notes": ["Whatever has over nine atoms other than H is in a wider cell than the rest. Each energy is taken against its own cell's clean slab."], "doubts": ["Some of these results are doubtful; see the notes after them."], "notes_on_the_results": {"doubts": ["MoCp2* has a ring that lies on the slab, and holds its Mo by only one carbon, so it's well on the way to splitting.", "Mo(cyclo[CCHCHCHCH])(Cp)* has a ring that lies on the slab, and holds its Mo by only one carbon, so it's well on the way to splitting."]}, "run_times": ["a search for a fragment's poses with the learned potential PET-MAD (121 atoms): 434 s on 16 vCPUs (AMD EPYC).", "a search for a step's saddles with the learned potential PET-MAD (121 atoms): 608 s on 16 vCPUs (AMD EPYC).", "rev-vdW-DF2 search for a saddle and its ends in our DFT code, with the learned potential PET-MAD choosing the steps (121 atoms): 1,735 s on 16 vCPUs (AMD EPYC).", "rev-vdW-DF2 relaxation of a slab in our DFT code (100 atoms): 112 s on 16 vCPUs (AMD EPYC).", "rev-vdW-DF2 single point on a slab in our DFT code, with a search for lower electronic states, 3 runs (100 to 121 atoms): 64 to 748 s each on 16 vCPUs (AMD EPYC).", "r²SCAN+rVV10 single point on a slab in our DFT code, with a search for lower electronic states, 2 runs (100 to 121 atoms): 253 to 279 s each on 16 vCPUs (AMD EPYC).", "optB88-vdW single point on a slab in our DFT code, with a search for lower electronic states, 2 runs (100 to 121 atoms): 78 to 145 s each on 16 vCPUs (AMD EPYC).", "RPBE single point on a slab in our DFT code, with a search for lower electronic states, 2 runs (100 to 121 atoms): 63 to 113 s each on 16 vCPUs (AMD EPYC).", "searches for saddles and their ends with a learned potential, and not DFT (121 atoms): 19 s on one shared H100.", "rev-vdW-DF2 force constants of an adsorbate by finite differences in our DFT code, 4 runs (121 atoms): 1,400 to 1,539 s each on 16 vCPUs (AMD EPYC)."]}